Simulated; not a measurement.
{"formula": "Fe4Pd5Au", "space_group": "P4/mmm", "property": "magnetic moments under pressure", "method": {"name": "r²SCAN, from cells of slightly less and more volume with the shape and atoms relaxed, at 0 K", "program": "dft", "known_error": "In our tests of r²SCAN on three strongly magnetic metals, the net moment's fall with pressure was within 12% of the measured one in two of them, but three times too small in YFe₂, and in 29 crystals whose d ln m/d ln V was 1 or more, another meta-GGA found no magnetic order in half, and typically differed by a factor of two in the rest."}, "notes": ["The values leave out spin–orbit coupling.", "The remaining notes are on the crystal's structure and ground state.", "r²SCAN puts the magnetic metals Cr, Fe and Co too low in energy beside many of their compounds, so one that has been made can seem unstable, most of all where that element is among its competing phases.", "r²SCAN can give a metal moments that are too large, or that the real one lacks, and can choose the wrong order."], "caution": "The crystal's structure or ground state is in some doubt; see the notes after the results.", "values": {"log_moment_slope_with_log_volume": 0.27, "hydrostatic_bulk_modulus_GPa": 174}, "structure": {"cell": {"a": 2.74, "c": 18.966}, "sites": [["Fe", "2g", 0, 0, 0.0973], ["Fe", "2g", 0, 0, 0.2919], ["Pd", "1c", 0.5, 0.5, 0], ["Pd", "2h", 0.5, 0.5, 0.1944], ["Pd", "2h", 0.5, 0.5, 0.386], ["Au", "1b", 0, 0, 0.5]], "relaxed_in": "r²SCAN", "starting_structure": "a calculated one from the Alexandria database"}, "ground_state": {"method": "r²SCAN", "program": "dft", "energy_above_hull_meV_per_atom": 15, "magnetic_order": "ferromagnetic", "kind_of_order_is_decided_in_this_method": false}, "notes_on_the_results": {"notes": ["With 2% less and more volume (steps of 0.02 in ln V), and the shape and atoms relaxed, in the same magnetic order, the pressure changes by +3.65 and −3.29 GPa, which is a bulk modulus of 174 GPa. Each 1% of volume changes a by 0.33% and c by 0.34%.", "The integral of the spin density's size, which is 1.58 μB per atom, changes by −0.54% when squeezed and by +0.53% when stretched, so d ln m/d ln V is 0.27. The net moment changes by −0.065 and +0.066 μB per formula unit.", "The remaining notes are on the crystal's structure and ground state.", "The magnetic order is undecided, since the lowest states are too close to rank with confidence."]}, "run_times": {"this_property": ["r²SCAN relaxation in a fixed cell, 5 runs (10 atoms, 676 k-points, spin-polarised): from 19 s (2 steps) to 29 s (3 steps) on 16 vCPUs, summing to 2.1 min."]}}